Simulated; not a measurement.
{"formula": "TbPtSb", "space_group": "F-43m", "property": "infrared spectrum", "method": {"name": "r²SCAN, from the harmonic vibrations at Γ and the Born charges", "program": "our DFT code", "known_error": "In our tests of r²SCAN on 200 measured infrared and Raman lines of 41 crystals, half of the frequencies were within 1.6% and nine in ten within 7%, soft ones worst, but no intensity was compared with a measurement; none of those tests used our PAW files with 4f in the core."}, "notes": ["By symmetry, the optical modes are 2T2, seen in both Raman and infrared spectra.", "Only a few kinds of bond are examined in naming a mode's motion, so it may also stretch others.", "The lines are at their harmonic, transverse frequencies. Stability away from Γ wasn't calculated. Intensities are areas, averaged over directions and for a mole of the formula as it's written. A relative one has the largest as 100. Only the main shares of the kinetic energy are given.", "The remaining notes are on the crystal's structure and ground state.", "Tb is calculated as trivalent, with its 4f electrons held in the core, so their moment and levels are left out. Its PAW file is pslibrary's, regenerated with an added f projector that was set by agreement with VASP.", "The ground state's band edges weren't searched for again with spin–orbit coupling, so its gap with that may be too wide. The ground state's two gaps alone don't show whether spin–orbit coupling has inverted the bands.", "With spin–orbit coupling a gap in r²SCAN is usually too narrow, unless the bands are inverted, so it needn't be nearer the real one than the gap without.", "The ground state's values with spin–orbit coupling are our DFT code's without it, plus the changes that VASP finds in r²SCAN, since our DFT code can't add it with our PAW files that hold 4f electrons in the core."], "caution": "Some of these results are doubtful; see the notes after them.", "values": {"infrared_active_lines": 2, "strongest_line_cm-1": 123, "its_intensity_km_per_mol": 61.0, "total_intensity_km_per_mol": 107, "highest_polar_longitudinal_frequency_cm-1": 155, "lines": [{"frequency_cm-1": 123, "symmetry": "T2", "relative_intensity": 100, "raman_active": true, "kinetic_energy": "Pt 54%, Sb 39%", "motion": "stretches Pt–Sb"}, {"frequency_cm-1": 153, "symmetry": "T2", "relative_intensity": 76, "raman_active": true, "kinetic_energy": "Tb 59%, Sb 36%"}]}, "structure": {"cell": {"a": 6.59}, "sites": [["Tb", "4a", 0, 0, 0], ["Pt", "4c", 0.25, 0.25, 0.25], ["Sb", "4b", 0.5, 0.5, 0.5]], "relaxed_in": "r²SCAN", "starting_structure": "a calculated one from the Materials Project"}, "ground_state": {"method": "r²SCAN", "program": "our DFT code", "energy_above_hull_meV_per_atom": 0, "magnetic_order_without_4f_moments": "none"}, "repeats": [{"of": "the infrared spectrum", "report": ["The force constants were calculated again, by displacements in VASP with r²SCAN, on the first calculation's structure, with no atom relaxed again. The highest mode lies at 153 cm⁻¹. The line at 123 cm⁻¹ moves to 123. The strengths weren't repeated, so the choice of the strongest line is the first calculation's. In r²SCAN the least direct gap is only 0.47 eV, and under 1 eV VASP's response needs more k-points than we give it time for.", "The f projector that our DFT code uses for Tb was set by agreement with VASP, so the two codes aren't wholly independent here.", "A value that rests on strengths which weren't repeated (here the strength of the strongest infrared line; the strength per volume of all the infrared lines; the share of the strongest infrared line in the strength of all) isn't checked by this."], "run_times": {"this_calculation": ["Our DFT code, r²SCAN DFPT Γ-point phonons with their ground state (3 atoms, 8×8×8 k-mesh): 63 s on 4 vCPUs (AMD EPYC)."]}}], "notes_on_the_results": {"notes": ["The Born charges, as means over directions and each element's atoms, are 1.72 for Tb, −1.87 for Pt and 0.16 for Sb. A flat surface's strongest phonon polariton, at which the permittivity is −1, lies at 155 cm⁻¹, and most of its motion is that of lines of higher frequency than the one at 123 cm⁻¹.", "Spin–orbit coupling more than halves the gap in r²SCAN, so these values, which leave it out, may be far off.", "The remaining notes are on the crystal's structure and ground state.", "Without spin–orbit coupling, a narrow gap in r²SCAN of a compound of Sb, Te, Hg or Tl can be too wide as well as too narrow."]}, "run_times": {"this_property": ["Our DFT code, r²SCAN DFPT Γ-point phonons, permittivity and Born charges with their ground state (3 atoms, 8×8×8 k-mesh, 10×10×10 non-uniform k-mesh for the field's response in a reduced basis): 2.0 min on 4 vCPUs (AMD EPYC)."]}}